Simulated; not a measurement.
{"formula": "Au3InGaSn", "space_group": "P2_1/m", "property": "optical response and colour of a metal", "method": {"name": "r²SCAN", "program": "dft", "known_error": "In our tests on 21 metals, its reflectance near 633 nm missed the measured one by 4 percentage points in the median, but by 19 to 28 in copper, TiN and AuAl₂, and in an earlier test by 38 in VN."}, "notes": ["The spectrum is that of independent particles, without local fields or spin–orbit coupling. The free electrons' damping isn't calculated, but taken as 0.1 eV. The transitions between bands are smeared by 0.1 eV, and their lifetimes, which would smooth peaks and dips, are left out.", "A reflectance is a flat surface's at normal incidence, and the colour is that of its mirror reflection in daylight. They and ε are means over polarisations. The film is free-standing and has that mean ε, and the sunlight is AM1.5G. The sphere is far smaller than the wavelength, and a value for a range is a mean over photon energy.", "r²SCAN puts the filled d bands of Au too high, so any transitions from them begin too low, in a true metal by some tenths of an eV.", "The lowest plasmon is taken as the first energy at which ε₁ rises through zero with an ε₂ under 2, or under 5 if that zero is sharp. The strongest peak of energy loss can lie far higher. Over 8 eV ε₁ often grazes zero, so the plasmon can be many eV wide, and another zero could have counted. Its energy hasn't been tested against measurement."], "values": {"unscreened_plasma_energy_of_free_electrons_eV": 6.43, "least_unscreened_plasma_energy_over_polarisations_eV": 6.08, "polarisation_of_plasmon_and_onset": "none, as they are those of the mean ε", "lowest_plasmon_eV": 11.16, "interband_onset_eV": null, "reflectance_percent": {"450 nm": 77, "550 nm": 80, "633 nm": 80, "650 nm": 80}, "permittivity_at_633_nm": {"ε1": -28, "ε2": 23}, "interband_ε2": {"0.5 eV": 163, "0.75 eV": 85, "1 eV": 60, "1.25 eV": 46, "1.5 eV": 38, "2 eV": 21, "3 eV": 8.3, "5 eV": 4.0}, "plasmonic_quality_−ε1/ε2_at_633_nm": 1.2, "colour_CIELAB": {"L*": 91, "a*": 0, "b*": 2, "C*": 2}, "sunlight_absorbed_by_an_opaque_piece_percent": 19, "daylight_through_a_10_nm_film_percent": 17, "width_of_hyperbolic_range_eV": 0.0, "absorption_of_a_small_sphere_in_water_um2_per_um3": {"400 to 700 nm": 9.0, "700 to 1350 nm": 2.1}, "mean_interband_ε2_from_800_to_2500_nm": 69}, "structure": {"cell": {"a": 7.764, "b": 3.893, "c": 8.128, "beta": 93.91}, "sites": [["Au", "2e", 0.1071, 0.25, 0.2068], ["Au", "2e", 0.3817, 0.25, 0.9279], ["Au", "2e", 0.7465, 0.25, 0.5537], ["In", "2e", 0.4788, 0.25, 0.3004], ["Ga", "2e", 0.8316, 0.25, 1.0023], ["Sn", "2e", 0.1305, 0.25, 0.6611]], "relaxed_in": "r²SCAN", "starting_structure": "a calculated one from the Alexandria database"}, "ground_state": {"method": "r²SCAN", "program": "dft", "energy_above_hull_meV_per_atom": 33, "magnetic_order": "none"}, "notes_on_the_results": {"notes": ["The free electrons' plasma energy is 6.43 eV (6.7 along b, 6.5 nearly perpendicular to the bc plane and 6.1 at 6° from c). With the transitions between bands, the lowest plasmon lies at 11.16 eV, where the mean ε₁ rises through zero and ε₂, with the free electrons' part, is 1.4.", "The mean ε₂ of the transitions between bands is already over 1 at 0.3 eV, the lowest energy that is looked at, so no onset is given. A clear window, in which it stays under 1 just above the plasmon, is looked for only where the plasmon lies under 5 eV.", "At 633 nm, depending on the polarisation, the reflectance runs from 74 to 84%, a contrast of 10 points.", "The absorption of a small sphere of it in water has no strong, clear peak between 0.5 and 5 eV, but rises to 130 μm² per μm³ by 5 eV. The sphere's plasmon needs ε₁ near −3.5 and a small ε₂."]}, "run_times": {"this_property": ["r²SCAN single point with independent-particle optics (12 atoms, 252 k-points, 63-point k-mesh for the optics, 171 bands, k·p interpolation between the k-points): 38 s on 16 vCPUs (AMD EPYC)."]}}